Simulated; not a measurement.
{"formula": "FrCuNiF6", "space_group": "Imma", "property": "electric field gradients and quadrupole couplings", "method": {"name": "r²SCAN+U (U = 2.4 eV on Ni)", "program": "our DFT code", "known_error": "In our tests on 74 crystals, none a known magnet or with a U, 83 quadrupole couplings lay typically 10% from the measured ones, but small ones can be far off, and in four salts with nearly degenerate d orbitals Fe's Mössbauer splittings were mostly 1.6 to 3 times too large."}, "notes": ["The gradients are for atoms at rest. Vzz is the tensor's principal value of largest size. A coupling is the size of eQVzz/h, for the isotope's tabulated quadrupole moment Q (Stone, IAEA, INDC(NDS)-0833, 2021). A site's number counts its element's sites in the structure's order.", "The gradient at Ni is less sure than the known error says. In our repeats of gradients over 0.3 × 10²¹ V/m² that passed our other checks, our DFT code's and VASP's sizes differed by over a quarter at 17 of 48 sites of Ni and 12 of 44 of Ir, against 4% of all others.", "We haven't compared a gradient at Fr with measurement, so the known error doesn't cover it.", "The gradients are those of the magnetic state, whose order, uneven filling of the orbitals or slight distortion can give a site a gradient or an asymmetry that the structure's symmetry forbids. Where it makes a site's atoms differ, the largest is given. An NQR line leaves out the hyperfine field of that order, which would split it.", "The values leave out spin–orbit coupling.", "The remaining notes are on the crystal's structure and ground state.", "Nearly all the compounds of Fr from which the hull is built are copies of like elements' compounds, so a missing competing phase is likelier than usual.", "r²SCAN+U can choose the wrong magnetic order, or give one to a crystal that really has none."], "caution": "Some of these results are doubtful; see the notes after them.", "values": {"sites": {"Fr": {"Vzz_1e21_V_per_m2": -0.47, "asymmetry": 0.19}, "Cu": {"Vzz_1e21_V_per_m2": 4.98, "asymmetry": 0.04, "Vzz_axis": "towards a neighbouring F", "isotope": "63Cu", "quadrupole_coupling_size_MHz": 26.5, "highest_NQR_line_MHz": 13.2}, "Ni": {"Vzz_1e21_V_per_m2": -1.85, "asymmetry": 0.42, "isotope": "61Ni", "quadrupole_coupling_size_MHz": 7.25, "highest_NQR_line_MHz": 3.73}, "F1": {"Vzz_1e21_V_per_m2": 11.3, "asymmetry": 0.31}, "F2": {"Vzz_1e21_V_per_m2": 14.2, "asymmetry": 0.52}, "F3": {"Vzz_1e21_V_per_m2": 14.9, "asymmetry": 0.23}}}, "structure": {"cell": {"a": 7.246, "b": 7.199, "c": 10.295}, "sites": [["Fr", "4e", 0, 0.25, 0.6232], ["Cu", "4a", 0, 0, 0], ["Ni", "4c", 0.25, 0.25, 0.25], ["F", "4e", 0, 0.25, 0.3214], ["F", "4e", 0, 0.25, 0.9343], ["F", "16j", 0.1862, 0.0538, 0.123]], "relaxed_in": "r²SCAN+U (U = 2.4 eV on Ni)", "starting_structure": "a guess, made by putting other elements into another crystal's structure, with its cell estimated from like compounds, by learned potentials and a fit to DFT's volumes"}, "ground_state": {"method": "r²SCAN+U", "program": "our DFT code", "energy_above_hull_meV_per_atom": 0, "magnetic_order": "ferrimagnetic"}, "notes_on_the_results": {"notes": ["Among the atoms of Cu, Vzz lies along 2 different directions.", "By Löwdin's projections, Cu's d orbitals hold 8.81 electrons, and dxy + dx²−y² − (dxz + dyz)/2 − dz² is +0.06, with z along the axis of Vzz. These counts move charge from anions to cations, so they compare only between sites with like neighbours, and to about 0.03 electron. A positive imbalance makes Vzz more positive, but uneven p orbitals, which aren't counted, often outweigh it.", "At Fr, Ni, F1, F2 and F3, a coarser mesh of k-points may change the gradient by up to a quarter, or by 0.04 × 10²¹ V/m² where it is small.", "The remaining notes are on the crystal's structure and ground state.", "The electrons with a U may settle in several states, and this is the lowest that a search found in this cell.", "The crystal comes out as a metal with its U, which suits insulators: a U favours moments, and an order of charges or orbitals that would open a gap can be missed."]}, "run_times": {"this_property": ["Our DFT code, r²SCAN+U single point with electric field gradients, 2 runs (18 atoms, spin-polarised): 29 s (7×7×7 k-mesh) and 55 s (9×9×9 k-mesh) on 16 vCPUs (AMD EPYC).", "Our DFT code, r²SCAN+U single point (18 atoms, 384 k-points, spin-polarised): 2.3 min on 16 vCPUs (Intel Xeon).", "Together these used 59 vCPU-minutes."]}}